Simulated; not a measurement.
{"formula": "Hf2AlBi3", "space_group": "P-4m2", "property": "relaxed structure and formation energy", "method": {"name": "r²SCAN", "program": "our DFT code", "known_error": "On compounds other than oxides and halides in our tests, it missed measured formation enthalpies by 0.06 eV per atom and volumes by 1.6% on average. Its competing phases and elements may have used any of our builds. Put on one zero, their energies agreed within 0.13 meV per atom in nine of ten, but about one magnetic run in fifty ended in another state."}, "notes": ["A learned potential took the relaxation's first steps, and DFT finished it. No distortion of lower symmetry was looked for, except any that an order of spins or orbitals brings, so the crystal may be unstable against one.", "The values with spin–orbit coupling rest on a further run, with no atom moved. All the others leave it out. In our tests on six compounds, our DFT code and VASP differed by 0.01 eV per atom on average in the coupling's effect on the formation energy.", "The hull is built from a list of measured and predicted phases of these elements, in the same method. Most of those were relaxed by a learned potential and then loosely by DFT, which in a few left the potential's cell as it was.", "In our tests the cohesive energies of 22 transition metals missed by 0.4 eV per atom on average, and a compound carries its elements' errors in proportion.", "Without spin–orbit coupling, which lowers free atoms of Tl, Pb, Bi and Po, the cohesive energy is too high.", "The states at the Fermi level are averaged over about 0.1 eV.", "A label such as Bi1 counts that element's sites, in the structure's order.", "The formation energy is relative to hcp Hf, fcc Al and rhombohedral Bi.", "Our list of phases has no other structure of this formula, so none was compared."], "values": {"formation_energy_eV_per_atom": -0.182, "energy_above_hull_meV_per_atom": 77, "cohesive_energy_eV_per_atom": 4.04, "band_gap_eV": 0.0, "states_at_fermi_level_per_eV_per_atom": 0.4, "unenhanced_sommerfeld_coefficient_mJ_per_K2_per_mol_of_atoms": 0.93, "density_g_per_cm3": 11.59, "volume_Å3_per_atom": 24.13, "magnetic_order": "none", "formation_energy_with_spin_orbit_eV_per_atom": -0.165, "band_gap_with_spin_orbit_eV": 0.0, "states_at_fermi_level_with_spin_orbit_per_eV_per_atom": 0.32, "dimensions_of_bonding": 3, "is_polar": false, "nearest_neighbours_Å": {"Al–Bi": 2.86, "Hf–Bi": 3.05}, "neighbours": {"Hf": "7 Bi (4 at 3.05, 2 at 3.06 and 1 at 3.19 Å) and 2 Al at 3.06 Å", "Al": "4 Bi at 2.86 Å and 4 Hf at 3.06 Å", "Bi1": "4 Al at 2.86 Å and 4 Hf at 3.06 Å", "Bi2": "5 Hf (4 at 3.05 and 1 at 3.19 Å) and 4 Bi at 3.56 Å"}, "lowest_mixture_of_other_formulas": [{"formula": "Hf8Bi9", "space_group": "P4/nmm", "share_of_atoms": 0.531, "formation_energy_eV_per_atom": -0.245, "structure_is_by_analogy": true}, {"formula": "HfAl2", "space_group": "P6_3/mmc", "share_of_atoms": 0.25, "formation_energy_eV_per_atom": -0.512, "structure_is_from": "the Materials Project"}, {"formula": "Bi", "share_of_atoms": 0.219}], "energy_above_that_mixture_meV_per_atom": 77}, "structure": {"cell": {"a": 4.041, "c": 8.866}, "sites": [["Hf", "2g", 0, 0.5, 0.2595], ["Al", "1a", 0, 0, 0], ["Bi", "1b", 0.5, 0.5, 0], ["Bi", "2g", 0, 0.5, 0.6196]], "relaxed_in": "r²SCAN", "before_relaxation": {"source": "a calculated one from the Alexandria database", "space_group": "P-4m2", "cell": {"a": 4.079, "c": 8.874}, "sites": [["Hf", "2g", 0, 0.5, 0.2588], ["Al", "1a", 0, 0, 0], ["Bi", "1b", 0.5, 0.5, 0], ["Bi", "2g", 0, 0.5, 0.6197]]}}, "notes_on_the_results": {"notes": ["No lower state came from starting with parallel spins."]}, "run_times": {"relaxation_and_ground_state": ["The learned potential PET-MAD, first guess at the structure, which DFT may not use (6 atoms): 10 s on 4 vCPUs (AMD EPYC).", "Our DFT code, r²SCAN single point, 5 runs (6 atoms): from 6 s (216 k-points, light settings) to 13 s (216 k-points, spin-polarised, light settings) on 4 vCPUs (Intel Xeon), summing to 50 s.", "Our DFT code, r²SCAN relaxation (6 atoms, 294 k-points, 6 steps): 19 s on 4 vCPUs (Intel Xeon).", "Our DFT code, r²SCAN single point with band energies (6 atoms, 294 k-points, bands at 160 k-points): 19 s on 4 vCPUs (Intel Xeon).", "Our DFT code, r²SCAN single point with density of states (6 atoms, 128 k-points, 1,024-point k-mesh for the density of states): 24 s on 4 vCPUs (Intel Xeon).", "Our DFT code, r²SCAN+SOC single point with density of states (6 atoms, 128 k-points, 1,024-point k-mesh for the density of states): 13 s on 16 vCPUs (Intel Xeon).", "Together these used 12 vCPU-minutes."]}}